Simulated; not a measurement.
{"formula": "PaCu2Sn", "space_group": "P6_3/mmc", "property": "Bader charges", "method": {"name": "r²SCAN, with Bader's analysis of the density", "program": "our DFT code", "known_error": "In our tests on over 100 crystals, our DFT code's and VASP's mean charges of an element differed by 0.01 e in the median, and by about 0.3 e at most, in perchlorates, where our DFT code's match a calculation with all the electrons."}, "notes": ["A Bader charge is not an oxidation state: in a salt it's usually smaller, and in an alloy it also counts how the atoms share the space.", "Our own script averages the atoms' charges, and gives any maximum of the density on a bond between two like atoms of a non-metal or metalloid to those atoms.", "Electrons between the atoms, as in an electride, count as an atom's unless the density has a maximum there.", "The values leave out spin–orbit coupling.", "The remaining notes are on the crystal's structure and ground state.", "Few compounds of Pa have been made, so a missing competing phase is likelier than usual.", "A partly filled 5f shell has several states in r²SCAN, and a calculation can end in one that is up to 0.1 eV per atom above the lowest, with another gap and another ranking of the magnetic orders. In our tests, r²SCAN's volumes for metals with moments on uranium, plutonium or americium ran from 6% too small to 15% too large.", "The ground state's moments on protactinium are the spins alone, without the orbital moments that spin–orbit coupling brings. The real moments on protactinium, and their order, may be quite different, and in many such metals they vanish.", "DFT can miss strong correlation in the 5f bands of protactinium, so the real states at the Fermi level may be quite different.", "r²SCAN can give a metal moments that are too large, or that the real one lacks, and can choose the wrong order."], "structure": {"cell": {"a": 4.464, "c": 8.719}, "sites": [["Pa", "2c", "1/3", "2/3", 0.25], ["Cu", "4f", "1/3", "2/3", 0.6028], ["Sn", "2a", 0, 0, 0]], "relaxed_in": "r²SCAN", "starting_structure": "a calculated one from the Alexandria database"}, "values": {"mean_charges_e": {"Pa": 1.56, "Cu": -0.56, "Sn": -0.45}, "mean_basin_volumes_Å3": {"Pa": 21.4, "Cu": 15.2, "Sn": 23.4}}, "ground_state": {"method": "r²SCAN", "program": "our DFT code", "energy_above_hull_meV_per_atom": 0, "magnetic_order": "antiferromagnetic"}, "notes_on_the_results": {"notes": ["The remaining notes are on the crystal's structure and ground state.", "Spin–orbit coupling takes the ground state's density of states at the Fermi level from 0.44 to 0.57 per eV per atom.", "Spin–orbit coupling takes the ground state's largest spin moment from 0.69 to 0.43 μB."]}, "run_times": {"this_property": ["Our DFT code, r²SCAN single point with Bader charges (8 atoms, 726 k-points, spin-polarised): 4.4 min on 4 vCPUs (Intel Xeon)."]}}